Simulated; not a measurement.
{"formula": "Sr2FeNbO6", "space_group": "I4/m", "property": "refractive index and optical absorption", "method": {"name": "r²SCAN+U by independent particles, moved to HSE06's gap, without excitons, local fields, phonons or spin–orbit coupling", "program": "dft", "known_error": "We have no test on magnets, and in our tests on 54 other crystals with direct gaps over 1.2 eV, it missed the refractive index measured below the gap by 3% on average."}, "notes": ["In a magnet one shift for all transitions is crude, and those within an ion's own shell, which colour many such crystals, are missing.", "The onsets share the error of HSE06's gap. In our tests on 44 magnetic insulators of 3d metals, HSE06 missed the measured gap, mostly an edge of absorption, by 0.7 eV on average, and was usually too wide.", "The remaining notes are on the crystal's structure and ground state.", "In our tests on oxides, the gap in r²SCAN with a U missed measured ones by 0.5 eV on average, and was about as often too wide as too narrow.", "r²SCAN+U can choose the wrong magnetic order, or give one to a crystal that really has none."], "caution": "Some of these results are doubtful; see the notes after them.", "structure": {"cell": {"a": 5.592, "c": 8.012}, "sites": [["Sr", "4d", 0, 0.5, 0.25], ["Fe", "2a", 0, 0, 0], ["Nb", "2b", 0, 0, 0.5], ["O", "4e", 0, 0, 0.2523], ["O", "8h", 0.2149, 0.2895, 0]], "relaxed_in": "r²SCAN+U (U = 2.5 eV on Fe)", "starting_structure": "a calculated one from the Open Quantum Materials Database"}, "values": {"refractive_index_at_long_wavelengths": 2.16, "electronic_permittivity": 4.66, "refractive_index_at_589_nm": 2.24, "birefringence_at_long_wavelengths": 0.006, "birefringence_at_589_nm": 0.007, "abbe_number": 19, "onset_of_direct_absorption_at_1_per_μm_eV": 3.64, "onset_above_band_gap_eV": 0.09, "onset_of_direct_absorption_at_10_per_μm_eV": 4.16, "direct_absorption_at_589_nm_per_μm": 0, "efficiency_of_an_ideal_solar_cell_0.5_μm_thick_by_direct_absorption_percent": 0.8}, "ground_state": {"method": "r²SCAN+U", "program": "dft", "energy_above_hull_meV_per_atom": 0, "magnetic_order": "antiferromagnetic"}, "notes_on_the_results": {"notes": ["Every transition is moved up by 0.93 eV, which makes the least direct gap 3.59 eV, as in HSE06. The band gap in HSE06 is 3.55 eV, and without phonons nothing is absorbed between the two.", "The transition across r²SCAN+U's least direct gap is weak: its Kane energy 2|p|²/m is 0.09 eV, as a mean over polarisations (0.09 across c and 0.11 along c). The first transition at that point whose mean Kane energy is 1 eV or more lies 1.10 eV higher.", "Some polarisation reaches 1 per μm at 3.62 eV, and at 3.73 eV all of them do, a spread of 0.11 eV. By axis, it is first reached at 3.65 eV across c and 3.63 eV along c.", "Up to 11 eV, the mean ε₂, smoothed by 0.1 eV, has peaks of 7.6 at 5.0 eV, 5.9 at 6.4 eV and 5.0 at 9.8 eV.", "The order of its spins splits polarisations that the given structure makes alike, so the spread of the onsets is unsure, and the birefringence may owe something to that order."]}, "run_times": {"this_property": ["HSE06 single point with band energies (20 atoms, 32 k-points, bands at 6 k-points, spin-polarised): 2.5 min on 16 vCPUs (Intel Xeon).", "r²SCAN+U single point with independent-particle optics (20 atoms, 168 k-points, 84-point k-mesh for the optics, 181 bands, k·p interpolation between the k-points, spin-polarised): 2.7 min on 16 vCPUs (Intel Xeon).", "r²SCAN+U single point with independent-particle optics (20 atoms, 168 k-points, 1 k-point for the optics, 71 empty bands, spin-polarised): 1.8 min on 16 vCPUs (Intel Xeon).", "Together these used 1.8 vCPU-hours."]}}